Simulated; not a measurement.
{"formula": "BaCa2In6O12", "space_group": "P-6", "property": "electronic permittivity and Born charges", "method": {"name": "HSE06 perturbation theory, with the ions held, on the structure from r²SCAN", "program": "dft", "known_error": "In our tests of HSE06 on 19 crystals without moments, the electronic permittivity was typically 2% from the measured one, and at worst 35% too low."}, "notes": ["The indices and the reflectance, at normal incidence, hold well below the gap and above the vibrations, and the polarisability is by Clausius and Mossotti's relation. A single permittivity is a mean over directions, and the single index and the reflectance follow from the mean electronic permittivity. The principal indices are listed lowest first, and the birefringence is their spread.", "Tensors have x along a and y in the plane of a and b, and a Born tensor is that of the atom at its site's listed position, with a row for each direction of the field. An element's sites are numbered in the structure's order.", "The structure's stability wasn't tested in HSE06.", "The remaining notes are on the crystal's structure and ground state.", "The gap in r²SCAN is typically 20 to 30% too narrow, by our tests."], "structure": {"cell": {"a": 9.907, "c": 3.249}, "sites": [["Ba", "1a", 0, 0, 0], ["Ca", "1c", "1/3", "2/3", 0], ["Ca", "1f", "2/3", "1/3", 0.5], ["In", "3j", 0.005, 0.353, 0], ["In", "3k", 0.3525, 0.3483, 0.5], ["O", "3j", 0.1126, 0.8019, 0], ["O", "3j", 0.5316, 0.3975, 0], ["O", "3k", 0.1304, 0.5285, 0.5], ["O", "3k", 0.2859, 0.1017, 0.5]], "relaxed_in": "r²SCAN", "starting_structure": "a calculated one from the Alexandria database"}, "values": {"electronic_permittivity": 4.02, "refractive_index": 2.0, "principal_refractive_indices": [1.995, 1.995, 2.023], "birefringence": 0.029, "reflectance_below_the_gap": 0.112, "electronic_polarisability_Å3_per_formula_unit": 33.1, "electronic_permittivity_tensor": [[3.98, 0, 0], [0, 3.98, 0], [0, 0, 4.09]], "born_charges_e": [{"site": "Ba", "mean": 2.77, "tensor": [[3.12, 0.1, 0], [-0.1, 3.12, 0], [0, 0, 2.08]]}, {"site": "Ca1", "mean": 2.5, "tensor": [[2.46, -0.02, 0], [0.02, 2.46, 0], [0, 0, 2.57]]}, {"site": "Ca2", "mean": 2.47, "tensor": [[2.38, 0.01, 0], [-0.01, 2.38, 0], [0, 0, 2.66]]}, {"site": "In1", "mean": 3.31, "tensor": [[3.19, -0.22, 0], [-0.22, 3.24, 0], [0, 0, 3.5]]}, {"site": "In2", "mean": 3.29, "tensor": [[2.99, 0.08, 0], [0.16, 3.37, 0], [0, 0, 3.5]]}, {"site": "O1", "mean": -2.31, "tensor": [[-2.13, -0.21, 0], [-0.22, -2.61, 0], [0, 0, -2.18]]}, {"site": "O2", "mean": -2.28, "tensor": [[-2.2, -0.03, 0], [-0.04, -2.17, 0], [0, 0, -2.46]]}, {"site": "O3", "mean": -2.25, "tensor": [[-2.11, 0.02, 0], [0, -2.22, 0], [0, 0, -2.43]]}, {"site": "O4", "mean": -2.34, "tensor": [[-2.27, 0.3, 0], [0.33, -2.39, 0], [0, 0, -2.36]]}]}, "ground_state": {"method": "r²SCAN", "program": "dft", "energy_above_hull_meV_per_atom": 0, "magnetic_order": "none"}, "run_times": {"this_property": ["HSE06 single point (21 atoms, 24 k-points): 49 s on 16 vCPUs (Intel Xeon).", "HSE06 DFPT permittivity and Born charges with their ground state (21 atoms, 24 k-points, further k-points of its own for the field's response): 2.0 min on 16 vCPUs (Intel Xeon).", "Together these used 46 vCPU-minutes."]}}